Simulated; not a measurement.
{"series": "Capture at the (0/-1) level of interstitial Li, in several hosts", "what_changes": "the host", "about": "These values are gathered from the members' own records, and the series may have further members that aren't given here. A pair of members is compared in the methods that have both. The methods disagree on it if two put it in opposite orders, each by more than any stated margin, and it's otherwise too close to tell if one is within that margin. Signs are counted likewise. A percentage is null where the mean size is within the margin. Agreement between methods doesn't show that they're right.", "quantities": [{"quantity": "the level above the valence band, in eV", "methods_and_checks": ["DFT, in supercells of 120 to 224 sites, with the screened hybrid HSE06, r²SCAN with 1/ε∞ of exact exchange (DD-r²SCAN), the middle-range hybrid HISS and plain r²SCAN. Each has its own band edges and its own curves, along the line between the two charges' minima. A small v is a vacancy. HSE06's levels passed their lab check, missing 55 measured ones, mostly in Si, Ge and GaN, by 0.13 eV on average (10% of the gap), while HISS's and r²SCAN's failed it. HSE06's differences within a host missed by 0.14 eV, nearly their own mean size, its only three in oxides were about 0.4 eV too shallow, and no gate oxide or silicon nitride was checked."], "members": [{"member": "Li_i in monoclinic HfO₂", "note": "0 is never the stable charge. It's outside the gap in r²SCAN.", "HSE06": 5.41, "DD-r²SCAN": 5.97, "HISS": 6.19, "r²SCAN": 4.59}, {"member": "Li_i in α-quartz SiO₂", "note": "0 is never the stable charge. Its own record has further notes.", "HSE06": 6.07, "DD-r²SCAN": 8.0, "HISS": 6.92, "r²SCAN": 5.26}], "agreement": {"margin": 0.03, "all methods": {"on_each_member's_sign": {"agree": 2, "disagree": 0}, "on_each_pair's_order": {"agree": 1, "disagree": 0}}, "DD-r²SCAN against HSE06": {"on_each_member's_sign": {"agree": 2, "disagree": 0}, "on_each_pair's_order": {"agree": 1, "disagree": 0}, "mean_difference": 1.24, "mean_absolute_difference_as_percent_of_the_mean_size": 21.7, "mean_absolute_difference_in_changes_between_members_as_percent_of_their_mean_size": 207.6}, "HISS against HSE06": {"on_each_member's_sign": {"agree": 2, "disagree": 0}, "on_each_pair's_order": {"agree": 1, "disagree": 0}, "mean_difference": 0.815, "mean_absolute_difference_as_percent_of_the_mean_size": 14.2, "mean_absolute_difference_in_changes_between_members_as_percent_of_their_mean_size": 10.6}, "r²SCAN against HSE06": {"on_each_member's_sign": {"agree": 2, "disagree": 0}, "on_each_pair's_order": {"agree": 1, "disagree": 0}, "mean_difference": -0.815, "mean_absolute_difference_as_percent_of_the_mean_size": 14.2, "mean_absolute_difference_in_changes_between_members_as_percent_of_their_mean_size": 1.5}}}, {"quantity": "the mean of the two charges' relaxation energies, in eV", "methods_and_checks": ["DFT, in supercells of 120 to 224 sites, with the screened hybrid HSE06, r²SCAN with 1/ε∞ of exact exchange (DD-r²SCAN), the middle-range hybrid HISS and plain r²SCAN. Each has its own band edges and its own curves, along the line between the two charges' minima. A small v is a vacancy. These missed their lab check: 20 in HSE06, mostly in GaN, were too large by 0.17 eV on average (53% of their mean), as an offset and not a factor, though changes within a host were good to 28%."], "members": [{"member": "Li_i in monoclinic HfO₂", "note": "0 is never the stable charge. r²SCAN's rests on an extended curve.", "HSE06": 0.79, "DD-r²SCAN": 0.84, "HISS": 0.89, "r²SCAN": 0.64}, {"member": "Li_i in α-quartz SiO₂", "note": "0 is never the stable charge. Its own record has further notes. r²SCAN's rests on an extended curve.", "HSE06": 2.36, "DD-r²SCAN": 2.57, "HISS": 2.55, "r²SCAN": 2.2}], "agreement": {"margin": 0.03, "all methods": {"on_each_member's_sign": {"agree": 2, "disagree": 0}, "on_each_pair's_order": {"agree": 1, "disagree": 0}}, "DD-r²SCAN against HSE06": {"on_each_member's_sign": {"agree": 2, "disagree": 0}, "on_each_pair's_order": {"agree": 1, "disagree": 0}, "mean_difference": 0.13, "mean_absolute_difference_as_percent_of_the_mean_size": 8.3, "mean_absolute_difference_in_changes_between_members_as_percent_of_their_mean_size": 10.2}, "HISS against HSE06": {"on_each_member's_sign": {"agree": 2, "disagree": 0}, "on_each_pair's_order": {"agree": 1, "disagree": 0}, "mean_difference": 0.145, "mean_absolute_difference_as_percent_of_the_mean_size": 9.2, "mean_absolute_difference_in_changes_between_members_as_percent_of_their_mean_size": 5.7}, "r²SCAN against HSE06": {"on_each_member's_sign": {"agree": 2, "disagree": 0}, "on_each_pair's_order": {"agree": 1, "disagree": 0}, "mean_difference": -0.155, "mean_absolute_difference_as_percent_of_the_mean_size": 9.8, "mean_absolute_difference_in_changes_between_members_as_percent_of_their_mean_size": 0.6}}}, {"quantity": "the classical barrier to capturing an electron, in eV, where the level is in the gap and the curves give one under 2.5", "methods_and_checks": ["DFT, in supercells of 120 to 224 sites, with the screened hybrid HSE06, r²SCAN with 1/ε∞ of exact exchange (DD-r²SCAN), the middle-range hybrid HISS and plain r²SCAN. Each has its own band edges and its own curves, along the line between the two charges' minima. A small v is a vacancy. These missed their lab check: half of 16 in HSE06 were 0.12 to 2.3 eV where the measured activation energy is under 0.09, so a high one doesn't show that the real capture is slow."], "members": [{"member": "Li_i in monoclinic HfO₂", "note": "0 is never the stable charge.", "HSE06": 0.07, "DD-r²SCAN": 0.01, "HISS": 0.07}, {"member": "Li_i in α-quartz SiO₂", "note": "0 is never the stable charge. Its own record has further notes. r²SCAN's rests on an extended curve.", "DD-r²SCAN": 0.05}]}]}